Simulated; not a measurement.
{"film": "Mo", "face": "Mo(110)", "precursor": "Mo(PhEt)2", "co_reactants": ["O2", "H2"], "abbreviations": {"PhEt": "ethylbenzene, C8H10"}, "about": "A calculated cycle of thermal atomic layer deposition (ALD), in growth on one face of the film itself, so it says nothing of nucleation on another material. Its values are calculated, and use a measurement only where they say so. The precursor and the process may never have been tried, and volatility wasn't calculated. * marks an adsorbed species, (g) a gas and (s) a solid. Formulas show which atoms are joined, and no multiple bonds.", "caveat": "In rev-vdW-DF2's tests of this slab with Cl, CO and an adatom, a finer k-mesh than the energies' moved an energy of adsorption by up to 0.03 eV (1.5%), a wider cell (where the site was the same) by 0.02 eV (0.8%), and more held layers by 0.02 eV (0.9%), where the percentages are of those energies' mean size. ", "series": ["Thermal ALD on Mo(110) with O2 and then H2, in which the metal's precursor changes", "Thermal ALD on Mo(110) from Mo(PhEt)2, in which the co-reactant changes", "Thermal ALD from Mo(PhEt)2 and O2 and then H2, in which the film or its face changes"], "conditions": "Mo(PhEt)2 at 10 Pa for 2 s, then O2 at 100 Pa for 10 s, then H2 at 100 Pa for 10 s, each followed by 5 s in vacuum.", "method": {"slab": "The slab was cut from the crystal at rev-vdW-DF2's lattice (a = 3.149 Å), and is 6.7 Å thick, with its lowest 50% of atoms held.", "dft": "Plane-wave PAW DFT in our DFT code. Each adsorbed fragment and each step was calculated alone on a slab about 11 to 14 Å wide. Learned potentials proposed poses and paths, and rev-vdW-DF2 gave the structures and the adsorbates' harmonic vibrations. r²SCAN+rVV10, optB88-vdW and RPBE are single points on those. optB88-vdW is close kin to rev-vdW-DF2, so their agreement shows little. RPBE has no dispersion, and can leave a molecule unbound on those structures, which acts as a false barrier to its landing, so its kinetics means little for bulky precursors.", "network": "The steps were listed by rule: the loss of each ligand, the scissions of small fragments, chosen transfers of H and of ligands, and the ways to volatile products. A step outside that list may be faster. A metal complex or silane that any of our cycles doses is taken only in the pose in which it lands, even where a step makes it on the face. Some have a form that is lower by 0.2 to about 2 eV, so such a step can be far too slow. A larger ligand breaks down only by the one or two routes that a rough search with the learned potential PET-MAD found easiest, and takes H in one order. That choice matters: for one Ru precursor, adding other cycles' carbon fragments cut the growth 7 to 600 times, and the precursor's own deposition thousands of times.", "rates": "Harmonic transition-state theory, on the adsorbates' own modes less a saddle's lowest, with those under 50 cm⁻¹ raised to that, and ideal gases with their full entropy. There's no tunnelling, and equivalent paths count once. Diffusion and a molecule's landing in its adsorbed state are assumed to have no barrier. An atom joins or leaves a solid, with no barrier, as a bare adatom. On a flat face a lone one usually lies well above the solid, so the last ligand may leave more easily at a real step or island. A metal atom can also do so with one of the face's O, as at a kink, and in a further run with one halogen. Either can give etching, which may or may not be real. Where DFT's layers of a compound film's own elements, or of Al or Zn, gather into islands, atoms also pass straight between those and the solids, which can speed etching as well as growth, though a step's values are a lone adatom's. Other atoms first have to leave theirs.", "simulation": "Our own mean-field rate equations, with 15 sites a nm² and nothing fitted to measurements, ran from the clean face for up to 100 cycles. Residues can go on building up for thousands, so even a growth that isn't marked as still changing may later fall, or stop. By-products never return, one with a metal, Si or B but no C or H leaves no faster than its vapour pressure in that functional allows (where it isn't also a reactant, and the calculated solids and 100 Pa of O2 can make it up; RPBE's is often many powers of ten above the others', and can give false etching), and the face keeps its structure. In a cycle, residues stay on top and block the face, and a solid that their chemical potentials favour is only noted. The precursor was also run by itself, on the steps that all its cycles on this face share, and once more with its metal's carbides, nitrides, oxides and phosphides free to grow and one atomic layer of the film within reach. Any carbon of its own can also become graphite, with no barrier, in a third such run, and in no other. In those three its own O, and its N except on a nitride, are crowded as its other fragments are. No other solid has a surface of its own, so the model can miss the growth of an oxide that ends a real window. The cycles ended sooner only where they repeated exactly, or were very slow to integrate. Any others are marked as still changing if their deposit varied by over 5% plus 0.005 atoms a nm² in the last 30, unless they swing. A swing's mean can depend on the time steps. Bare foreign adatoms that are under 1e-20 a site name no solid, unless the face also holds islands of them, or bare carbon chains.", "crowding": "A fragment's binding weakens as in DFT's layers of it, or of one with the same two or more atoms other than H, and steeply beyond the densest, which a small cell can make too sharp for a large ligand. Any other, and NH3, is raised by the layer's spreading pressure times its van der Waals footprint, and if it's volatile by at most its binding. Any attraction in DFT's layers is left out, unless single atoms gather into islands. A gas with a calculated vapour pressure counts as volatile above 1e-4 Pa, a sharp switch that can itself start or stop the growth. Only this cycle's own layers lend their curves, so another cycle on this face may crowd the same fragment differently. A molecule that may lie on top of the layer takes almost no room, so one that evaporates slowly can pile up past a layer. A metal complex's saddle is raised as its reactants are, and any other by the mean of its two sides. There are no hydrogen bonds between unlike species, so NH3 and H2O are hindered too much. In 5678 of our rev-vdW-DF2 calculations of a fragment or a saddle in a layer of another, made after this rule was chosen, the mean rise was 0.52 eV, and 0.80 eV by this rule, whose mean error was 0.50 eV (77% of the rises' mean size). 40% of those layers were of O, CO, Cl or F, and 75% on pure metals. A full layer can jam, since a step's products need their whole size in it, which can give a false lack of growth. Growth can be very sensitive to those sizes: making one residue 7% smaller cut one cycle's a hundredfold, and giving fragments that differ only in H their own sizes, in place of one, moved some onsets by over 200 K, in several functionals alike. The model also assumes that H crowds only H, that bare metal atoms crowd only each other, that a co-reactant's own O, N, halogen, Si, B, Al or Zn species crowd only each other (but for O beside a halide or oxide precursor), and that all the rest crowd each other. In DFT's layers those groups do crowd each other. The assumption stands in for a real layer's defects and for reactions on top of it, so the groups' amounts can add up to more than a real face holds. One further run has a single group. Where a layer was calculated in two cells, and its lone fragment binds more strongly in the wider one than in the narrower, that gain is left out, as is any smaller repulsion."}, "checks_against_measurements": ["This model missed our pass mark against published processes (70% of each outcome right, and temperatures within 50 K, better than guessing their median and 75% in order). So did an earlier version, whose cases guided its changes. It ran at its own doses, on flat faces, and is fitted to no case, but wasn't built blind to any. Growth counted, self-limited or not, at any temperature that the paper tried, unless one foreign solid stayed favoured. The figures are rev-vdW-DF2's. Its new cases are too few for a pass. Of 6 processes that grew the metal, it grew it in 3, but all of those are just old cases with one more dose. In 6 that grew an oxide or a nitride, it grew no metal, but nothing else either. For 7 precursors, its temperatures of decomposition were a mean 219 K from the published ones (42% of the absolute temperature; +162 K with its sign), or 120 K (23%; +40 K) if their carbon can become graphite, against 85 K for guessing their median. Many of the published ones are only upper bounds, and one is disputed. On the old cases, which are no test of the changes, it grew the metal in 19 of the 24 that did (RPBE in 4, and rev-vdW-DF2 in 2 if every adsorbate crowds every other), and wrongly in 3 of the 11 that didn't. It was off by 78 K (16%; +58 K) in 18 lowest reported temperatures of growth, against 47 K for guessing, and by 267 K (50%; +255 K) in 8 of decomposition, or 126 K (24%; +37 K) with graphite, against 86 K. Temperatures outside 50 to 650 °C count as those ends, and without graphite 9 of the 15 precursors didn't decompose below 650 °C. Most of the processes that grew the metal burn the ligands of Ru, Rh or Ir, and none confirms the model's growth from a chloride, or of a silicide or an aluminide.", "Against the tabulated enthalpies of 26 whole reactions of 12 precursors (halides, carbonyls and RuO₄), for each molecule of precursor, the mean absolute error was 1.57 eV (47% of the mean size) in rev-vdW-DF2, 1.59 (47%) in r²SCAN+rVV10, 1.94 (57%) in optB88-vdW and 1.76 (52%) in RPBE. Every one was too far uphill in every method, so the methods' spread doesn't show this error. VASP repeated three of them in all but RPBE, and was a further 0.05 to 0.36 eV uphill (2% to 13% of the error). In rev-vdW-DF2, 93 differences between them of over 0.3 eV (5.1 on average) were 15% off, and 95% had the right sign. So rev-vdW-DF2 missed our pass mark (0.5 eV and 15%). For 3 that burn two precursors' ligands, the mean absolute error was 5.53 eV (8.9% of the mean size) in rev-vdW-DF2, 4.46 (7.1%) in r²SCAN+rVV10, 5.67 (9.1%) in optB88-vdW and 4.88 (7.8%) in RPBE. So rev-vdW-DF2 missed our pass mark (the same).", "Against 15 barriers of small molecules on Ru, Rh, Ir and NiAl, derived from measurements (three are those of functionals that match molecular beams, one of them RPBE), the mean absolute error was 0.41 eV (46% of the mean size) in rev-vdW-DF2, 0.50 (55%) in r²SCAN+rVV10, 0.35 (39%) in optB88-vdW and 0.16 (18%) in RPBE. On average rev-vdW-DF2 put the 7 from the gas 0.56 eV (77%) too low, the 5 splittings on the surface 0.29 eV (31%) too low and the 3 recombinations 0.28 eV (22%) too high. In rev-vdW-DF2, 29 differences between them of over 0.2 eV (0.87 on average) were 58% off, and 86% had the right sign. So rev-vdW-DF2 missed our pass mark (0.2 eV and 25%, with differences under 50% off and 85% right in sign). RPBE met it. Trends between faces are barely tested. No measured case had a halogen, a precursor or a large ligand, or was on Mo or a silicide.", "Against 9 binding energies of H, O and small molecules on Ru, Rh and Ir, derived from measurements, the mean absolute error was 0.33 eV (29% of the mean size) in rev-vdW-DF2, 0.49 (43%) in r²SCAN+rVV10, 0.33 (29%) in optB88-vdW and 0.29 (25%) in RPBE. In rev-vdW-DF2, all of them were too strong. RPBE's error is mostly that of NH₃ and two alkanes, which it binds too weakly or not at all. In rev-vdW-DF2, 7 differences between them of over 0.2 eV (0.61 on average) were 25% off, and 100% had the right sign. So rev-vdW-DF2 missed our pass mark (0.2 eV and 25%, with differences under 50% off and 85% right in sign). Trends between faces are barely tested. No measured case had a halogen, a precursor or a large ligand, or was on Mo or a compound."], "this_network": {"fragments": 86, "steps": {"with a saddle": 143, "with no saddle on their lowest proposed path": 1, "with an estimated top": 5}, "layers": 11}, "how_steps_are_given": "Each functional's list is the reaction energy and the barrier (electronic, in eV), and log10 of the rate constant per second at 200, 300 and 400 °C. All are for the bare face, and count from reactants that lie apart, so crowding changes them. A rate is the constant times each reactant's coverage, and a landing's is for one site at its dose's pressure. The bonds and the prefactor are rev-vdW-DF2's, and the prefactor goes with the electronic barrier at 300 °C. The lists of fastest steps rank only scissions, chosen transfers and desorption, and not additions or most other reverse steps, which may be faster.", "cycle": {"simulation": "rev-vdW-DF2's at 375 °C", "outcome": "self-limited growth", "its last cycle's balance for each Mo atom, to two figures, without traces but with side reactions, which an endless supply of gas can make huge": "Mo(PhEt)2(g) + 14 O2(g) → Mo(s) + 0.3 cyclo[C(CCH)CHCHCHCHCH](g) + 13 CO2(g) + 0.15 CO(g) + 7.9 H2(g) + 1.1 H2O(g)", "doubt": "For its gases to leave at 375 °C, the model's crowding has to weaken their binding: cyclo[C(CCH)CHCHCHCHCH]'s by at least 3.0 eV. On a real face they may stay, or react in another way.", "route": "One closed route along that cycle's net flows, for one unit of Mo. Others run beside it, so its net reaction needn't be the balance. On balance this route takes up no H2.", "net": {"reaction": "Mo(PhEt)2(g) + 16 O2(g) → Mo(s) + 16 CO2(g) + 10 H2(g)", "electronic energy, and free energy at 200, 300 and 400 °C with each gas at 1 bar, in eV": {"rev-vdW-DF2": [-62.22, -68.51, -69.53, -70.59], "r²SCAN+rVV10": [-60.78, -67.07, -68.09, -69.15], "optB88-vdW": [-62.63, -68.92, -69.94, -71.0], "RPBE": [-62.05, -68.33, -69.35, -70.41]}, "agreement": "The functionals agree on the sign at 300 °C, where they differ by up to 1.85 eV, or 3% of its mean size.", "by_other_methods": {"about": "Enthalpy at 298 K, partly from measurement. The gases and the solid's free atoms are in each method, in Gaussians, with rev-vdW-DF2's vibrations. The atoms condense by their elements' measured enthalpies of sublimation (CRC Handbook, 2000), and a compound forms from its elements in rev-vdW-DF2. It has no spin–orbit coupling, whose lowering of a heavy atom would put deposition further downhill. No rate or simulation uses it. Against the tabulated enthalpies of 12 reductions of gaseous halides and oxides by H₂, the mean absolute error was 0.46 eV (20% of the mean size) in ωB97M-V, 0.55 (23%) in ωB97M(2) and 0.35 (15%) in CCSD(T). So ωB97M-V missed our pass mark (0.5 eV and 15%). On the 26 reactions by which the slabs' methods were checked, the mean absolute error was 0.72 eV (21% of the mean size) in ωB97M-V, 0.85 (25%) in ωB97M(2) and 0.32 (9.4%) in CCSD(T). On the 3 that burn ligands, the mean absolute error was 1.68 eV (2.7% of the mean size) in ωB97M-V, 1.68 (2.7%) in ωB97M(2) and 0.32 (2.1%) in CCSD(T) (on the 1 that gave a value). No scored case had Rh or Ir.", "enthalpy_at_25_°C_eV": {"CCSD(T)": -66.8, "ωB97M-V": -65.93, "ωB97M(2)": -65.71}}}, "doses": [{"dose": "Mo(PhEt)2", "sum": "Mo(PhEt)2(g) → Mo(s) + 10 H2(g) + 8 C2*", "steps": [{"step": "Mo(PhEt)2(g) → Mo(PhEt)2*", "rev-vdW-DF2": [-2.2, 0.0, 3.7, 3.6, 3.6], "r²SCAN+rVV10": [-2.51, 0.0, 3.7, 3.6, 3.6], "optB88-vdW": [-2.11, 0.0, 3.7, 3.6, 3.6], "RPBE": [0.21, 0.21, -3.6, -3.2, -2.9]}, {"step": "Mo(PhEt)2* → Mo(cyclo[C(CHCH3)CHCHCHCHCH])(PhEt)* + H*", "rev-vdW-DF2": [-3.53, 0.38, 10.5, 11.1, 11.5], "r²SCAN+rVV10": [-3.86, 0.4, 10.4, 10.9, 11.4], "optB88-vdW": [-3.21, 0.44, 9.9, 10.5, 11.0], "RPBE": [-2.18, 0.46, 9.7, 10.4, 10.9], "bonds_at_the_saddle": "C–H 1.47 Å", "log10_prefactor": 14.4}, {"step": "Mo(cyclo[C(CHCH3)CHCHCHCHCH])(PhEt)* → Mo(PhEt)* + cyclo[C(CHCH3)CHCHCHCHCH]*", "rev-vdW-DF2": [-0.51, 0.75, 4.5, 6.1, 7.2], "r²SCAN+rVV10": [-0.55, 0.85, 3.5, 5.2, 6.5], "optB88-vdW": [-0.59, 0.53, 6.9, 8.1, 8.9], "RPBE": [-0.69, 0.08, 11.6, 12.0, 12.2], "bonds_at_the_saddle": "Mo–C 2.95 Å", "log10_prefactor": 12.7}, {"step": "Mo(PhEt)* → Mo(cyclo[C(CHCH3)CHCHCHCHCH])* + H*", "rev-vdW-DF2": [-0.53, 0.46, 9.0, 9.6, 10.1], "r²SCAN+rVV10": [-0.67, 0.41, 9.6, 10.1, 10.5], "optB88-vdW": [-0.4, 0.55, 8.1, 8.9, 9.4], "RPBE": [-0.12, 0.72, 6.2, 7.3, 8.1], "bonds_at_the_saddle": "C–H 1.44 Å", "log10_prefactor": 13.7}, {"step": "Mo(cyclo[C(CHCH3)CHCHCHCHCH])* → Mo* + cyclo[C(CHCH3)CHCHCHCHCH]*", "rev-vdW-DF2": [-0.16, 0.58, 7.0, 8.1, 8.9], "r²SCAN+rVV10": [-0.16, 0.63, 6.5, 7.7, 8.5], "optB88-vdW": [-0.22, 0.49, 8.0, 8.9, 9.6], "RPBE": [-0.3, 0.49, 8.0, 8.9, 9.6], "bonds_at_the_saddle": "Mo–C 2.98 Å", "log10_prefactor": 13.2}, {"step": "cyclo[C(CHCH3)CHCHCHCHCH]* → cyclo[C(CHCH2)CHCHCHCHCH]* + H*", "times": "2", "rev-vdW-DF2": [-0.69, 0.33, 10.6, 11.0, 11.3], "r²SCAN+rVV10": [-0.75, 0.36, 10.3, 10.8, 11.1], "optB88-vdW": [-0.66, 0.39, 9.9, 10.5, 10.8], "RPBE": [-0.6, 0.41, 9.8, 10.3, 10.7], "bonds_at_the_saddle": "C–H 1.52 Å", "log10_prefactor": 13.9}, {"step": "cyclo[C(CHCH2)CHCHCHCHCH]* → cyclo[C(CHCH)CHCHCHCHCH]* + H*", "times": "2", "rev-vdW-DF2": [-0.29, 0.62, 7.9, 8.8, 9.5], "r²SCAN+rVV10": [-0.33, 0.67, 7.3, 8.4, 9.1], "optB88-vdW": [-0.23, 0.65, 7.5, 8.5, 9.3], "RPBE": [-0.22, 0.66, 7.4, 8.5, 9.2], "bonds_at_the_saddle": "C–H 1.67 Å", "log10_prefactor": 14.3}, {"step": "cyclo[C(CHCH)CHCHCHCHCH]* → cyclo[C(CCH)CHCHCHCHCH]* + H*", "times": "2", "rev-vdW-DF2": [-0.64, 0.48, 9.3, 10.0, 10.5], "r²SCAN+rVV10": [-0.74, 0.46, 9.4, 10.1, 10.6], "optB88-vdW": [-0.57, 0.56, 8.5, 9.3, 9.9], "RPBE": [-0.62, 0.51, 8.9, 9.7, 10.2], "bonds_at_the_saddle": "C–H 1.48 Å", "log10_prefactor": 14.2}, {"step": "cyclo[C(CCH)CHCHCHCHCH]* → cyclo[C(CCH)CCHCHCHCH]* + H*", "times": "2", "rev-vdW-DF2": [0.17, 1.01, 3.8, 5.4, 6.6], "r²SCAN+rVV10": [0.15, 1.07, 3.1, 4.9, 6.1], "optB88-vdW": [0.18, 1.07, 3.1, 4.9, 6.1], "RPBE": [0.2, 1.06, 3.2, 4.9, 6.2], "bonds_at_the_saddle": "C–H 1.57 Å", "log10_prefactor": 14.3}, {"step": "cyclo[C(CCH)CCHCHCHCH]* → cyclo[C(C)CCHCHCHCH]* + CH*", "times": "2", "rev-vdW-DF2": [-0.04, 1.12, 1.8, 3.8, 5.2], "r²SCAN+rVV10": [-0.11, 1.16, 1.3, 3.4, 4.8], "optB88-vdW": [-0.08, 1.12, 1.8, 3.8, 5.2], "RPBE": [-0.06, 1.15, 1.5, 3.5, 5.0], "bonds_at_the_saddle": "C–C 2.04 Å", "log10_prefactor": 13.6}, {"step": "cyclo[C(C)CCHCHCHCH]* → CCHCHCHCHCC*", "times": "2", "rev-vdW-DF2": [-0.69, 0.92, 3.9, 5.6, 6.7], "r²SCAN+rVV10": [-0.86, 0.89, 4.2, 5.8, 6.9], "optB88-vdW": [-0.68, 0.97, 3.3, 5.1, 6.3], "RPBE": [-0.73, 0.92, 3.9, 5.5, 6.7], "bonds_at_the_saddle": "C–C 1.89 Å", "log10_prefactor": 13.6}, {"step": "CCHCHCHCHCC* → CCHCHCCHCC* + H*", "times": "2", "rev-vdW-DF2": [-0.28, 0.6, 8.3, 9.2, 9.9], "r²SCAN+rVV10": [-0.36, 0.61, 8.2, 9.1, 9.8], "optB88-vdW": [-0.27, 0.66, 7.6, 8.6, 9.4], "RPBE": [-0.26, 0.65, 7.7, 8.8, 9.5], "bonds_at_the_saddle": "C–H 1.61 Å", "log10_prefactor": 14.4}, {"step": "CCHCHCCHCC* → CHCCHCC* + CHC*", "times": "2", "rev-vdW-DF2": [-0.62, 0.95, 4.0, 5.6, 6.7], "r²SCAN+rVV10": [-0.67, 0.96, 3.9, 5.5, 6.6], "optB88-vdW": [-0.53, 1.09, 2.5, 4.4, 5.7], "RPBE": [-0.6, 1.09, 2.5, 4.3, 5.6], "bonds_at_the_saddle": "C–C 1.80 Å", "log10_prefactor": 13.9}, {"step": "CHCCHCC* → CHCCH* + C2*", "times": "2", "rev-vdW-DF2": [-0.47, 0.92, 3.7, 5.3, 6.5], "r²SCAN+rVV10": [-0.61, 0.87, 4.2, 5.7, 6.8], "optB88-vdW": [-0.46, 0.97, 3.2, 4.9, 6.1], "RPBE": [-0.43, 1.02, 2.7, 4.5, 5.7], "bonds_at_the_saddle": "C–C 2.06 Å", "log10_prefactor": 13.4}, {"step": "CHCCH* → CHC* + CH*", "times": "2", "rev-vdW-DF2": [-0.78, 0.51, 7.9, 8.9, 9.5], "r²SCAN+rVV10": [-0.92, 0.51, 8.0, 8.9, 9.6], "optB88-vdW": [-0.83, 0.51, 8.0, 9.0, 9.6], "RPBE": [-0.83, 0.5, 8.1, 9.0, 9.6], "bonds_at_the_saddle": "C–C 1.96 Å", "log10_prefactor": 13.4}, {"step": "CHC* → C2* + H*", "times": "4", "rev-vdW-DF2": [-0.15, 1.0, 3.8, 5.5, 6.6], "r²SCAN+rVV10": [-0.21, 1.02, 3.6, 5.3, 6.5], "optB88-vdW": [-0.14, 1.05, 3.3, 5.1, 6.3], "RPBE": [-0.1, 1.05, 3.3, 5.0, 6.3], "bonds_at_the_saddle": "C–H 1.39 Å", "log10_prefactor": 14.3}, {"step": "CH* → C* + H*", "times": "4", "rev-vdW-DF2": [-0.01, 1.11, 2.3, 4.2, 5.5], "r²SCAN+rVV10": [-0.03, 1.18, 1.5, 3.5, 4.9], "optB88-vdW": [0.04, 1.17, 1.6, 3.6, 5.0], "RPBE": [0.16, 1.24, 0.9, 3.0, 4.5], "bonds_at_the_saddle": "C–H 1.53 Å", "log10_prefactor": 13.9}, {"step": "2 C* → C2*", "times": "2", "rev-vdW-DF2": [-0.13, 1.65, -4.3, -1.3, 0.9], "r²SCAN+rVV10": [-0.1, 1.72, -5.0, -1.9, 0.4], "optB88-vdW": [-0.21, 1.57, -3.5, -0.6, 1.4], "RPBE": [-0.35, 1.39, -1.5, 1.1, 2.8], "bonds_at_the_saddle": "C–C 2.06 Å", "log10_prefactor": 13.2}, {"step": "2 H* → H2*, with no saddle by assumption", "times": "10", "note": "Many starts of H2* fell apart as they relaxed on the learned potential PET-MAD, so the simulation lets it split and rejoin with no saddle, beside any path that has one. DFT didn't test that.", "reaction_energy_eV": {"rev-vdW-DF2": 1.01, "r²SCAN+rVV10": 1.13, "optB88-vdW": 0.99, "RPBE": 0.95}}, {"step": "H2* → H2(g)", "times": "10", "rev-vdW-DF2": [0.4, 0.4, 10.5, 11.1, 11.6], "r²SCAN+rVV10": [0.49, 0.49, 9.5, 10.3, 10.9], "optB88-vdW": [0.35, 0.35, 11.0, 11.6, 11.9], "RPBE": [0.21, 0.21, 12.6, 12.8, 13.0], "log10_prefactor": 14.7}, {"step": "Mo* → Mo(s)", "reaction_energy_eV": {"rev-vdW-DF2": -1.12, "r²SCAN+rVV10": -1.18, "optB88-vdW": -1.03, "RPBE": -0.99}}]}, {"dose": "O2", "sum": "16 O2(g) + 8 C2* → 16 CO2(g)", "steps": [{"step": "O2(g) → O2*", "times": "16", "rev-vdW-DF2": [-1.65, 0.0, 5.2, 5.1, 5.1], "r²SCAN+rVV10": [-1.42, 0.0, 5.2, 5.1, 5.1], "optB88-vdW": [-1.7, 0.0, 5.2, 5.1, 5.1], "RPBE": [-1.24, 0.0, 5.2, 5.1, 5.1]}, {"step": "O2* → 2 O*, with no saddle by assumption", "times": "16", "note": "Many starts of O2* fell apart as they relaxed on the learned potential PET-MAD, so the simulation lets it split and rejoin with no saddle, beside any path that has one. DFT didn't test that.", "reaction_energy_eV": {"rev-vdW-DF2": -6.85, "r²SCAN+rVV10": -7.38, "optB88-vdW": -6.89, "RPBE": -6.29}}, {"step": "C2* + O* → CCO*", "times": "8", "rev-vdW-DF2": [2.17, 2.7, -15.2, -10.2, -6.7], "r²SCAN+rVV10": [2.36, 2.87, -17.0, -11.7, -8.0], "optB88-vdW": [2.22, 2.74, -15.7, -10.6, -7.0], "RPBE": [1.98, 2.7, -15.2, -10.2, -6.7], "bonds_at_the_saddle": "C–O 1.58 Å", "log10_prefactor": 13.5}, {"step": "CCO* → CO* + C*", "times": "8", "rev-vdW-DF2": [-0.3, 0.84, 4.9, 6.4, 7.5], "r²SCAN+rVV10": [-0.37, 0.89, 4.4, 6.1, 7.2], "optB88-vdW": [-0.3, 0.79, 5.4, 6.9, 7.9], "RPBE": [-0.23, 0.64, 7.0, 8.2, 9.1], "bonds_at_the_saddle": "C–C 1.78 Å", "log10_prefactor": 13.9}, {"step": "C* + O* → CO*", "times": "8", "rev-vdW-DF2": [1.73, 2.56, -13.8, -9.0, -5.7], "r²SCAN+rVV10": [1.88, 2.79, -16.1, -11.0, -7.4], "optB88-vdW": [1.71, 2.54, -13.5, -8.8, -5.5], "RPBE": [1.4, 2.42, -12.3, -7.8, -4.7], "bonds_at_the_saddle": "C–O 1.88 Å", "log10_prefactor": 13.5}, {"step": "CO* + O* → CO2*", "times": "16", "rev-vdW-DF2": [1.47, 1.74, -5.9, -2.7, -0.4], "r²SCAN+rVV10": [1.56, 1.86, -7.2, -3.8, -1.3], "optB88-vdW": [1.51, 1.76, -6.1, -2.8, -0.5], "RPBE": [1.58, 1.77, -6.2, -2.9, -0.6], "bonds_at_the_saddle": "C–O 1.66 Å", "log10_prefactor": 12.6}, {"step": "CO2* → CO2(g)", "times": "16", "rev-vdW-DF2": [1.55, 1.55, 0.1, 3.0, 5.0], "r²SCAN+rVV10": [1.77, 1.77, -2.2, 1.0, 3.3], "optB88-vdW": [1.54, 1.54, 0.2, 3.1, 5.1], "RPBE": [0.58, 0.58, 10.5, 11.6, 12.3], "log10_prefactor": 16.7}]}]}, "competing_reactions": {"fastest_steps_of_each_reactant_and_ligand": {"Mo(PhEt)2*": [{"step": "Mo(PhEt)2* → Mo(cyclo[C(CHCH3)CHCHCHCHCH])(PhEt)* + H*", "values": "as above"}, {"step": "Mo(PhEt)2* → Mo(PhEt)* + PhEt*", "note": "Its top isn't a converged saddle, but is held where a learned potential's was.", "rev-vdW-DF2": [-3.34, 1.6, 3.4, 4.7], "r²SCAN+rVV10": [-3.56, 1.04, 2.1, 3.8, 5.1], "optB88-vdW": [-3.21, 1.09, 1.4, 3.3, 4.6], "RPBE": [-2.56, 1.12, 1.1, 3.1, 4.4], "log10_prefactor": 12.9}, {"step": "Mo(PhEt)2* + O* → Mo(cyclo[C(CHCH3)CHCHCHCHCH])(PhEt)* + OH*", "rev-vdW-DF2": [-2.42, 1.31, 0.2, 2.4, 4.0], "r²SCAN+rVV10": [-2.69, 1.37, -0.5, 1.9, 3.6], "optB88-vdW": [-2.09, 1.42, -0.9, 1.5, 3.2], "RPBE": [-1.07, 1.42, -0.9, 1.5, 3.2], "bonds_at_the_saddle": "C–H 1.47 Å, H–O 1.20 Å", "log10_prefactor": 14.0}, {"step": "Mo(PhEt)2* → Mo(PhEt)2(g)", "rev-vdW-DF2": [2.2, 2.2, -5.5, -1.3, 1.5], "r²SCAN+rVV10": [2.51, 2.51, -8.9, -4.1, -0.8], "optB88-vdW": [2.11, 2.11, -4.5, -0.5, 2.2], "RPBE": [-0.21, 0.0, 13.0, 13.1, 13.1], "log10_prefactor": 18.0}], "O2*": [{"step": "O2* → 2 O*", "rev-vdW-DF2": [-6.85, 0.08, 11.6, 11.7, 11.8], "r²SCAN+rVV10": [-7.38, 0.05, 11.9, 12.0, 12.1], "optB88-vdW": [-6.89, 0.08, 11.6, 11.8, 11.9], "RPBE": [-6.29, 0.14, 11.0, 11.2, 11.4], "bonds_at_the_saddle": "O–O 1.30 Å", "log10_prefactor": 12.4}, {"step": "O2* → O2(g)", "rev-vdW-DF2": [1.65, 1.65, -1.2, 1.7, 3.7], "r²SCAN+rVV10": [1.42, 1.42, 1.2, 3.7, 5.4], "optB88-vdW": [1.7, 1.7, -1.8, 1.2, 3.3], "RPBE": [1.24, 1.24, 3.1, 5.3, 6.8], "log10_prefactor": 16.2}], "H2*": [{"step": "H2* → 2 H*", "rev-vdW-DF2": [-1.01, 0.07, 12.9, 12.9, 13.0], "r²SCAN+rVV10": [-1.13, 0.05, 13.0, 13.1, 13.1], "optB88-vdW": [-0.99, 0.09, 12.7, 12.8, 12.8], "RPBE": [-0.95, 0.07, 12.9, 12.9, 12.9], "bonds_at_the_saddle": "H–H 1.02 Å", "log10_prefactor": 13.5}, {"step": "H2* → H2(g)", "values": "as above"}], "PhEt*": [{"step": "PhEt* → cyclo[C(CHCH3)CHCHCHCHCH]* + H*", "rev-vdW-DF2": [-0.7, 0.19, 11.7, 11.8, 12.0], "r²SCAN+rVV10": [-0.85, 0.17, 11.9, 12.0, 12.1], "optB88-vdW": [-0.59, 0.24, 11.2, 11.4, 11.6], "RPBE": [-0.3, 0.37, 9.7, 10.3, 10.6], "bonds_at_the_saddle": "C–H 1.47 Å", "log10_prefactor": 13.5}, {"step": "PhEt* + O* → cyclo[C(CHCH3)CHCHCHCHCH]* + OH*", "rev-vdW-DF2": [0.41, 1.22, 0.4, 2.4, 3.9], "r²SCAN+rVV10": [0.32, 1.23, 0.3, 2.4, 3.8], "optB88-vdW": [0.53, 1.3, -0.5, 1.7, 3.3], "RPBE": [0.8, 1.5, -2.6, 0.0, 1.8], "bonds_at_the_saddle": "C–H 1.48 Å, H–O 1.20 Å", "log10_prefactor": 13.1}, {"step": "PhEt* → PhEt(g)", "rev-vdW-DF2": [2.65, 2.65, -10.4, -5.4, -2.0], "r²SCAN+rVV10": [2.95, 2.95, -13.6, -8.0, -4.2], "optB88-vdW": [2.48, 2.48, -8.6, -3.9, -0.7], "RPBE": [0.8, 0.8, 9.3, 10.8, 11.9], "log10_prefactor": 17.9}]}, "the_precursor_alone": {"about": "One dose and purge of the precursor on the clean face at 400 °C, in rev-vdW-DF2's simulation.", "gases_given_off_less_taken_up_per_nm2": {"H2(g)": 9.1, "Mo(PhEt)2(g)": -0.94, "cyclo[C(CCH)CHCHCHCHCH](g)": 0.095}, "left_on_each_nm2": {"C2*": 6.7, "C*": 0.86}, "one_of_its_routes": "Mo(PhEt)2(g) → Mo(s) + 10 H2(g) + 8 C2*", "steps": [{"step": "Mo(PhEt)2(g) → Mo(PhEt)2*", "values": "as above"}, {"step": "Mo(PhEt)2* → Mo(cyclo[C(CHCH3)CHCHCHCHCH])(PhEt)* + H*", "values": "as above"}, {"step": "Mo(cyclo[C(CHCH3)CHCHCHCHCH])(PhEt)* → Mo(PhEt)* + cyclo[C(CHCH3)CHCHCHCHCH]*", "values": "as above"}, {"step": "Mo(PhEt)* → Mo(cyclo[C(CHCH3)CHCHCHCHCH])* + H*", "values": "as above"}, {"step": "Mo(cyclo[C(CHCH3)CHCHCHCHCH])* → Mo* + cyclo[C(CHCH3)CHCHCHCHCH]*", "values": "as above"}, {"step": "cyclo[C(CHCH3)CHCHCHCHCH]* → cyclo[C(CHCH2)CHCHCHCHCH]* + H*", "times": "2", "values": "as above"}, {"step": "cyclo[C(CHCH2)CHCHCHCHCH]* → cyclo[C(CHCH)CHCHCHCHCH]* + H*", "times": "2", "values": "as above"}, {"step": "cyclo[C(CHCH)CHCHCHCHCH]* → cyclo[C(CCH)CHCHCHCHCH]* + H*", "times": "2", "values": "as above"}, {"step": "cyclo[C(CCH)CHCHCHCHCH]* → cyclo[C(CCH)CCHCHCHCH]* + H*", "times": "2", "values": "as above"}, {"step": "cyclo[C(CCH)CCHCHCHCH]* → cyclo[C(C)CCHCHCHCH]* + CH*", "times": "2", "values": "as above"}, {"step": "cyclo[C(C)CCHCHCHCH]* → CCHCHCHCHCC*", "times": "2", "values": "as above"}, {"step": "CCHCHCHCHCC* → CCHCHCCHCC* + H*", "times": "2", "values": "as above"}, {"step": "CCHCHCCHCC* → CHCCHCC* + CHC*", "times": "2", "values": "as above"}, {"step": "CHCCHCC* → CHCCH* + C2*", "times": "2", "values": "as above"}, {"step": "CHCCH* → CHC* + CH*", "times": "2", "values": "as above"}, {"step": "CHC* → C2* + H*", "times": "4", "values": "as above"}, {"step": "CH* → C* + H*", "times": "4", "values": "as above"}, {"step": "2 C* → C2*", "times": "2", "values": "as above"}, {"step": "2 H* → H2*, with no saddle by assumption", "times": "10", "values": "as above"}, {"step": "H2* → H2(g)", "times": "10", "values": "as above"}, {"step": "Mo* → Mo(s)", "values": "as above"}]}, "by_thermodynamics": {"about": "Each reactant's most favourable overall reaction by itself or with the film, whatever its rate, among the calculated solids and this network's gases, by rev-vdW-DF2's free energy at 300 °C.", "Mo(PhEt)2": {"reaction": "31 Mo(s) + Mo(PhEt)2(g) → 16 Mo2C(s) + 10 H2(g)", "electronic energy, and free energy at 200, 300 and 400 °C with each gas at 1 bar, in eV": {"rev-vdW-DF2": [-8.81, -16.41, -17.45, -18.54], "r²SCAN+rVV10": [-7.02, -14.62, -15.66, -16.75], "optB88-vdW": [-8.04, -15.63, -16.67, -17.76], "RPBE": [-4.61, -12.21, -13.25, -14.34]}, "agreement": "The functionals agree on the sign at 300 °C, where they differ by up to 4.20 eV, or 27% of its mean size."}, "O2": {"reaction": "Mo(s) + O2(g) → MoO2(s)", "electronic energy, and free energy at 200, 300 and 400 °C with each gas at 1 bar, in eV": {"rev-vdW-DF2": [-6.27, -5.32, -5.13, -4.94], "r²SCAN+rVV10": [-6.48, -5.53, -5.34, -5.15], "optB88-vdW": [-6.56, -5.61, -5.42, -5.23], "RPBE": [-5.19, -4.23, -4.04, -3.86]}, "agreement": "The functionals agree on the sign at 300 °C, where they differ by up to 1.38 eV, or 28% of its mean size."}, "H2": "none"}, "decomposition_in_the_gas": {"method": "Single points in Gaussian bases in our DFT code, on PBE0-D3(BJ) structures, for the single steps that a search with the learned potential OrbMol-v2 found likeliest. Saddles have transition-state theory's rates, and bonds that break without one a ceiling, from rejoining at every collision. The rates are for 10 Pa of the vapour in 100 Pa of N2, and are forward ones alone, so less is lost where the products rejoin. Surfaces, chains and routes of several steps aren't counted, and can be far faster. Against 5 measured rates of silanes' and aluminium alkyls' eliminations at high pressure, the rates were off by a mean factor of 18.1 in ωB97M-V, 19.8 in PBE0-D3(BJ) and 86.0 in r²SCAN-D4. As free-energy barriers, in ωB97M-V, 8 differences between them of over 0.2 eV (0.68 on average) were 29% off, and 100% had the right sign. So ωB97M-V missed our pass mark (tenfold, with differences under 50% off and 85% right in sign). No transition metal's rate was checked, nor the slowing at low pressure. These rates aren't in the simulation.", "Mo(PhEt)2": {"fastest_at_400_°C": "Mo(PhEt)2 → Mo(cyclo[C(CH2)CHCHCHCHCH])(PhEt) + CH3", "log10 of a ceiling on the calculated channels' forward rate per second at 200, 300 and 400 °C": {"ωB97M-V": [-14.9, -8.8, -4.5], "PBE0-D3(BJ)": [-14.3, -8.4, -4.2], "r²SCAN-D4": [-11.4, -6.0, -2.1], "ωB97M(2)": [-17.5, -11.0, -6.4]}}, "O2": {"fastest_at_400_°C": "O2 → 2 O", "log10 of a ceiling on the calculated channels' forward rate per second at 200, 300 and 400 °C": {"ωB97M-V": [-48.3, -38.7, -32.0], "PBE0-D3(BJ)": [-49.1, -39.4, -32.5], "r²SCAN-D4": [-51.4, -41.2, -34.1], "ωB97M(2)": [-47.9, -38.4, -31.7], "CCSD(T)": [-45.8, -36.6, -30.2]}}, "H2": {"fastest_at_400_°C": "H2 → 2 H", "log10 of a ceiling on the calculated channels' forward rate per second at 200, 300 and 400 °C": {"ωB97M-V": [-39.8, -31.6, -25.8], "PBE0-D3(BJ)": [-38.0, -30.1, -24.5], "r²SCAN-D4": [-39.4, -31.3, -25.6], "ωB97M(2)": [-39.8, -31.6, -25.8], "CCSD(T)": [-40.2, -31.9, -26.1]}}}}, "simulated_growth": {"about": "Simulated every 25 °C. Growth is the metal's atoms a nm² in the last cycle, and counts from 0.15. It's unlimited, as in chemical vapour deposition, if it's over 30 or if a dose of the precursor by itself still deposits over a quarter as much after 200 to 1,900 s of it, on the shared steps, which lack any traps or routes that this cycle's add. That deposit may then still be changing, by tenfold or more. What one reactant deposits otherwise is named at about that share, and etching is a net loss of the metal. Such rates assume an endless supply of gas. Self-limited growth needn't be saturated, since the cycle may clear the residues that stop a reactant by itself. A window is where growth is self-limited, the metal's share of the deposit is within 9 at.% of the film's, the precursor doesn't go on depositing with its residues, and no foreign solid is named. One is named only if it's favoured at the end of every dose (in unlimited growth, of the precursor's), among the elements and the incomplete set of compounds, nearly all binary, that were calculated. The face also has to hold over one atom a nm² of each of its foreign elements, even if only in whole ligands, so a solid may be favoured within a window too. Of several, the one that gains most for each of its atoms is named, though another may be more stable. All four functionals put every checked deposition from a halide, a carbonyl or RuO4 too far uphill, by about half of its enthalpy's mean size, so a lack of growth, or etching, may be false even where they agree.", "doubt": "The precursor's carbon has no sink in the model's main runs, so any that stays shuts the face, and limits the growth by assumption. A lack of deposition by the precursor alone, or a window's upper end, is therefore no sign that it's stable. In the other limit, if its carbon can also become graphite with no barrier, which may be too easy, the precursor alone first goes on depositing at 200 °C in rev-vdW-DF2. Only bare C atoms and chains become graphite, so any other fragments can jam the face, and delay that by over 100 K. Near or below the simulated amounts of O*, DFT's layers rebuild the face or react, so their saturation is unsure, and a real face may go on reacting. Whether rev-vdW-DF2 has a window rests on which adsorbates are assumed to crowd each other.", "rev-vdW-DF2": {"outcomes": {"50 to 250 °C": "no growth of Mo, with solid MoO2 favoured", "275 to 325 °C": "self-limited growth, with solid MoO2 favoured", "350 to 650 °C": "self-limited growth"}, "°C": [100, 150, 200, 250, 300, 350, 400], "Mo in a cycle": [0, 0, 0, 0, 1.1, 1.1, 0.96], "Mo from the precursor alone, with no sink for its carbon": [0, 0, 0, 0, 0, 0, 0], "Mo from the precursor alone, if its residues can form solids, and its carbon graphite, with no barrier": [0, 0, 0.9, 5.1, 77, 740, 2900], "earlier_cycles_that_did_grow_where_the_last_doesn't,_if_ten_or_more": {"250 °C": 21}, "C left in broken ligands by its first dose": [19, 19, 19, 18, 14, 14, 14], "at_250_°C_where_the_cycles_give_no_growth": {"left_on_each_nm2": {"O*": 14, "MoO(PhEt)*": 1.8}}}, "r²SCAN+rVV10": {"outcomes": {"50 to 250 °C": "no growth of Mo, with solid MoO2 favoured", "275 to 375 °C": "self-limited growth, with solid MoO2 favoured", "400 to 650 °C": "self-limited growth"}, "°C": [100, 150, 200, 250, 300, 350, 400], "Mo in a cycle": [0, 0, 0, 0, 1.2, 1.1, 1.1], "Mo from the precursor alone, with no sink for its carbon": [0, 0, 0, 0, 0, 0, 0], "Mo from the precursor alone, if its residues can form solids, and its carbon graphite, with no barrier": [0, 0, 0.012, 1.3, 8.1, 100, 700], "C left in broken ligands by its first dose": [20, 20, 20, 20, 18, 14, 14], "at_250_°C_where_the_cycles_give_no_growth": {"left_on_each_nm2": {"O*": 15, "H*": 2.1, "MoO(PhEt)*": 1.8}, "most_limiting_step": "H* + O* → OH*, in the dose and purge of H2. Its barrier on the bare face is 1.86 eV. Made ten times faster both ways, it raises the growth a few cycles later from 1.1e-08 to 0.00024, the most of 1 tried that pile up no residue. Over the last 20 of 200 more cycles the mean growth is 0.00025 with that haste, and 2.8e-09 without."}}, "optB88-vdW": {"outcomes": {"50 to 300 °C": "no growth of Mo, with solid MoO2 favoured", "325 to 350 °C": "self-limited growth, with solid MoO2 favoured", "375 to 650 °C": "self-limited growth"}, "°C": [100, 150, 200, 250, 300, 350, 400], "Mo in a cycle": [0, 0, 0, 0, 0, 1.1, 0.98], "Mo from the precursor alone, with no sink for its carbon": [0, 0, 0, 0, 0, 0, 0], "Mo from the precursor alone, if its residues can form solids, and its carbon graphite, with no barrier": [0, 0, 1.1, 6.1, 95, 870, 2900], "earlier_cycles_that_did_grow_where_the_last_doesn't,_if_ten_or_more": {"300 °C": 15}, "C left in broken ligands by its first dose": [19, 19, 19, 16, 14, 14, 14], "at_300_°C_where_the_cycles_give_no_growth": {"left_on_each_nm2": {"O*": 14, "MoO(PhEt)*": 1.8}, "most_limiting_step": "2 OH* → H2O* + O*, in the dose and purge of H2. Its barrier on the bare face is 0.58 eV. Made ten times faster both ways, it raises the growth a few cycles later from 1.5e-07 to 0.74, the most of 2 tried that pile up no residue. Over the last 20 of 200 more cycles the mean growth is 1.1 with that haste, and 1.5e-07 without."}}, "RPBE": {"outcomes": {"50 to 375 °C": "no growth of Mo, with solid Mo4O11 favoured", "400 to 650 °C": "no growth of Mo"}, "°C": [100, 150, 200, 250, 300, 350, 400], "Mo in a cycle": [0, 0, 0, 0, 0, 0, 0], "Mo from the precursor alone, with no sink for its carbon": [0, 0, 0, 0, 0, 0, 0], "Mo from the precursor alone, if its residues can form solids, and its carbon graphite, with no barrier": [0, 0, 0, 0, 0, 0, 0], "C left in broken ligands by its first dose": [0, 0, 0, 0, 0, 0, 0], "at_400_°C_where_the_cycles_give_no_growth": {"left_on_each_nm2": {"O*": 14}, "most_limiting_step": "Mo(PhEt)2* → Mo(cyclo[C(CHCH3)CHCHCHCHCH])(PhEt)* + H*, in the dose and purge of Mo(PhEt)2. Its barrier on the bare face is 0.46 eV. Made ten times faster both ways, it raises the growth a few cycles later from 0.00022 to 0.0021, the most of 28 tried that pile up no residue. Over the last 20 of 200 more cycles the mean growth is 0.0021 with that haste, and 0.00022 without."}}, "rev-vdW-DF2, if every adsorbate crowds every other": {"50 to 100 °C": "no growth of Mo, with solid MoO2 favoured", "125 to 250 °C": "no growth of Mo, with solid C favoured", "275 to 575 °C": "no growth of Mo, with solid MoO2 favoured", "600 to 650 °C": "no growth of Mo, with solid MoO2 favoured; the precursor by itself deposits more if its residues can form MoC"}}, "one_simulated_cycle": {"about": "Cycle 3 of rev-vdW-DF2's simulation at 375 °C, on each nm². Only the largest amounts are given.", "doses": [{"dose": "Mo(PhEt)2", "gases_given_off_less_taken_up": {"H2(g)": 9.6, "Mo(PhEt)2(g)": -1.1, "cyclo[C(CCH)CHCHCHCHCH](g)": 0.32, "CO(g)": 0.036, "cyclo[C(CHCH2)CHCHCHCHCH](g)": 0.0051}, "left_after_its_purge": {"O*": 14, "C2*": 6.7, "C*": 0.79}}, {"dose": "O2", "gases_given_off_less_taken_up": {"O2(g)": -15, "CO2(g)": 14, "CO(g)": 0.12}, "left_after_its_purge": {"O*": 16}}, {"dose": "H2", "gases_given_off_less_taken_up": {"H2(g)": -1.2, "H2O(g)": 1.2}, "left_after_its_purge": {"O*": 14}}]}, "simulated_window_up_to_400_°C": {"rev-vdW-DF2": "350 to 400 °C", "r²SCAN+rVV10": "400 °C", "optB88-vdW": "375 to 400 °C", "RPBE": "none", "agreement": "The functionals disagree on whether there is one.", "rev-vdW-DF2, if every adsorbate crowds every other": "none", "what the precursor's own deposition leaves of each window if its carbon can also become graphite with no barrier": {"rev-vdW-DF2": "none", "r²SCAN+rVV10": "none", "optB88-vdW": "none"}, "caveat": "Within rev-vdW-DF2's window, a long dose of the precursor by itself favours solid C. It might go on decomposing on that solid, which the model can't show, so a real window may end far lower.", "solids_within_a_cycle": "At 375 °C rev-vdW-DF2 favours solid C after Mo(PhEt)2, by 0.50 eV an atom; and MoO2 after O2, by 1.53 eV an atom; and MoO2 after H2, by 0.14 eV an atom. The model keeps such atoms on top, for another dose to remove, so a real film may be less pure, or that solid.", "self-limited growth, without the window's other conditions": {"rev-vdW-DF2": "275 to 400 °C", "r²SCAN+rVV10": "275 to 400 °C", "optB88-vdW": "325 to 400 °C", "RPBE": "none"}}}